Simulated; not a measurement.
{"formula": "C9H15GdO12", "space_group": "Cc", "property": "band gap", "method": {"name": "HSE06, without phonons or spin–orbit coupling", "program": "dft", "known_error": "In our tests on crystals other than halides to which it gave 4 to 6 eV, HSE06 missed 14 measured band gaps by 0.4 eV on average, nearly always too narrow, and 28 edges of absorption by as much, either way."}, "notes": ["HSE06 with spin–orbit coupling isn't set up here for magnets.", "Coordinates of k are in the reciprocal axes of the conventional cell.", "The remaining notes are on the crystal's structure and ground state.", "r²SCAN+rVV10 can choose the wrong magnetic order, or give one to a crystal that really has none."], "caution": "The crystal's structure or ground state is in some doubt; see the notes after the results.", "values": {"band_gap_eV": 4.2, "gap_type": "direct", "valence_top_at": "zone-boundary point k = (0.5, 0.5, 0)", "conduction_bottom_at": "zone-boundary point k = (0.5, 0.5, 0)", "least_direct_gap_eV": 4.2, "band_gap_with_spin_orbit_eV": null}, "structure": {"cell": {"a": 11.049, "b": 17.7, "c": 7.022, "beta": 117.61}, "sites": [["Gd", "4a", 0.0006, 0.1679, -0.0012], ["H", "4a", 0.03, 0.0618, 0.3619], ["H", "4a", 0.1278, 0.2261, 0.723], ["H", "4a", 0.1552, 0.138, 0.7609], ["H", "4a", 0.1966, 0.1352, 0.47], ["H", "4a", 0.2385, 0.4914, 0.2981], ["H", "4a", 0.2423, 0.2168, 0.4515], ["H", "4a", 0.2824, 0.2481, 0.0891], ["H", "4a", 0.3543, 0.3985, 0.0473], ["H", "4a", 0.3435, 0.2913, 0.7369], ["H", "4a", 0.3795, 0.1103, 0.856], ["H", "4a", 0.3751, 0.4137, 0.7296], ["H", "4a", 0.3865, 0.1315, 0.356], ["H", "4a", 0.4295, 0.2208, 0.1396], ["H", "4a", 0.4355, 0.4695, 0.1838], ["H", "4a", 0.4628, 0.2323, 0.8178], ["C", "4a", 0.0667, 0.4407, 0.5834], ["C", "4a", 0.0699, 0.4227, 0.0885], ["C", "4a", 0.1346, 0.4917, 0.1693], ["C", "4a", 0.1347, 0.3661, 0.6564], ["C", "4a", 0.1471, 0.3504, 0.1778], ["C", "4a", 0.2224, 0.0091, 0.1615], ["C", "4a", 0.3663, 0.0104, 0.3394], ["C", "4a", 0.4325, 0.0577, 0.9208], ["C", "4a", 0.4361, 0.0781, 0.4219], ["O", "4a", 0.0647, 0.3071, 0.5792], ["O", "4a", 0.1003, 0.2911, 0.0678], ["O", "4a", 0.1528, 0.1853, 0.8306], ["O", "4a", 0.1638, 0.0706, 0.0864], ["O", "4a", 0.1673, 0.0551, 0.5944], ["O", "4a", 0.1696, 0.1802, 0.3795], ["O", "4a", 0.2548, 0.3532, 0.354], ["O", "4a", 0.2605, 0.364, 0.7905], ["O", "4a", 0.3786, 0.253, 0.19], ["O", "4a", 0.3968, 0.2587, 0.6889], ["O", "4a", 0.4211, 0.4153, 0.1903], ["O", "4a", 0.4543, 0.4306, 0.7126]], "relaxed_in": "r²SCAN+rVV10", "starting_structure": "a measured one from the Crystallography Open Database"}, "ground_state": {"method": "r²SCAN+rVV10", "program": "dft", "energy_above_hull_meV_per_atom": 69, "band_gap_eV": 3.42, "magnetic_order": "ferromagnetic", "kind_of_order_is_decided_in_this_method": false}, "notes_on_the_results": {"notes": ["Both edges belong to the majority spin.", "The valence bands are as high at the zone-boundary point k = (0, 1, 0), to within 0.01 eV.", "The remaining notes are on the crystal's structure and ground state.", "The magnetic order is undecided, since the lowest states are too close to rank with confidence."]}, "run_times": {"this_property": ["HSE06 single point with band energies (74 atoms, 12 k-points, bands at 3 k-points, spin-polarised): 2.2 min on 16 vCPUs (AMD EPYC)."]}}